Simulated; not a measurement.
{"formula": "Mn2CoSn", "space_group": "Imm2", "property": "surface energy and work function", "of": {"face": "(1 1 2)", "terminations": ["Mn2CoSn, with Mn2CoSn at 2.25 Å beneath it as cut", "Mn2CoSn, with Mn2CoSn at 2.25 Å beneath it as cut"]}, "method": {"name": "r²SCAN on a slab", "program": "dft", "known_error": "In our r²SCAN tests on four faces of Fe and Ni, work functions were 0.25 to 1.0 eV too low, and Fe's mean surface energy matched measurement; other magnets' are untested."}, "notes": ["The slab was started in the crystal's magnetic order, and no other was tried at the face.", "The surface stress is rough: in our test on one face of a metal, it went from 0.8 to 1.9 N/m with the mesh and the thickness.", "The moments are sizes, for each element's outermost atoms, however deep those lie. Each is within a sphere whose radius is about 0.4 of its atom's shortest bond, so a change in that bond at the face changes the value by that alone.", "The cut breaks 14.9 Mn–Co (2.63 to 2.99 Å), 14.9 Mn–Sn (2.73 to 2.86 Å), 7.5 Co–Sn (2.73 to 2.90 Å) and 7.5 Mn–Mn (2.68 to 2.94 Å) bonds per nm², for the two new faces together.", "The slab's two sides end in the same planes, but their atoms may lie differently, so its energy and stress are their means, and any pair of numbers has one for each.", "The slab is bare and stoichiometric. A learned potential (PET-OMat) chose its cut and starting positions, from which r²SCAN relaxed it, with its middle held. A reconstruction may have been missed, and no other thickness was tried.", "The values leave out spin–orbit coupling.", "The remaining notes are on the crystal's structure and ground state.", "r²SCAN puts the magnetic metals Cr, Fe and Co too low in energy beside many of their compounds, so one that has been made can seem unstable, most of all where that element is among its competing phases.", "r²SCAN can give a metal moments that are too large, or that the real one lacks, and can choose the wrong order.", "r²SCAN's large moments on Mn made several metals' volumes over 5% too large in our tests."], "caution": "The crystal's structure or ground state is in some doubt; see the notes after the results.", "values": {"mean_surface_energy_J_per_m2": 1.03, "work_function_eV": [4.41, 4.35], "mean_tensile_surface_stress_averaged_over_directions_N_per_m": 2.2, "outer_atoms_move_out_from_slab_middle_A": [{"Co": -0.23, "Sn": 0.31, "Mn": {"least": -0.04, "greatest": 0.08}}, {"Co": -0.23, "Sn": 0.3, "Mn": 0.0}], "moment_within_spheres_of_topmost_atoms_μB": [{"Co": 1.76, "Mn": 3.9}, {"Co": 1.77, "Mn": 3.97}], "their_moment_within_spheres_in_the_crystal_μB": [{"Co": 1.81, "Mn": 3.65}, {"Co": 1.81, "Mn": 3.65}]}, "structure": {"cell": {"a": 3.534, "b": 4.172, "c": 8.183}, "sites": [["Mn", "2a", 0, 0, 0], ["Mn", "2b", 0, 0.5, 0.2531], ["Co", "2a", 0, 0, 0.5149], ["Sn", "2b", 0, 0.5, 0.7606]], "relaxed_in": "r²SCAN", "starting_structure": "a calculated one from the Materials Project", "slab": {"atoms": 48, "thickness_A": 13.5, "surface_cell": {"a": 5.47, "b": 9.84, "gamma": 84.8}}}, "ground_state": {"method": "r²SCAN", "program": "dft", "energy_above_hull_meV_per_atom": 76, "magnetic_order": "antiferromagnetic"}, "notes_on_the_results": {"notes": ["The remaining notes are on the crystal's structure and ground state.", "The crystal's relaxation began in space group F-43m with 4 atoms in the primitive cell, and didn't keep that symmetry.", "Against the structure on which the magnetic orders were first compared, the lowest one's relaxation strains the crystal by up to 26.3% and shifts atoms by up to 0.05 Å."]}, "run_times": {"this_property": ["The learned potential PET-OMat, first guess at the structure, which DFT may not use (8 atoms): 11 s on 4 vCPUs (AMD EPYC).", "The learned potential PET-OMat, screening and relaxations of candidate slabs, 3 runs (at most 96 atoms): from 74 s (1 face) to 3.1 min (13 faces) on 16 vCPUs (AMD EPYC), summing to 6.3 min.", "r²SCAN relaxation in a fixed cell, 4 runs (spin-polarised, cell with vacuum): from 6.1 min (16 atoms, 99 k-points, 5 steps) to 47 min (48 atoms, 28 k-points, 7 steps) on 16 vCPUs, summing to 1.8 h.", "r²SCAN single point (48 atoms, 60 k-points, spin-polarised, cell with vacuum): 13 min on 32 vCPUs (AMD EPYC).", "r²SCAN single point, 6 runs (spin-polarised): from 63 s (8 atoms, 1,664 k-points) to 22 min (32 atoms, 96 k-points, cell with vacuum) on 16 vCPUs, summing to 42 min.", "Together these used 49 vCPU-hours.", "These runs were for 4 cuts of its faces together."]}}